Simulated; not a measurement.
{"formula": "Mg2In5Bi", "space_group": "Pbam", "property": "Bader charges", "method": {"name": "r²SCAN, with Bader's analysis of the density", "program": "our DFT code", "known_error": "In our tests on over 100 crystals, our DFT code's and VASP's mean charges of an element differed by 0.01 e in the median, and by about 0.3 e at most, in perchlorates, where our DFT code's match a calculation with all the electrons."}, "notes": ["Sites are numbered by element in the order of the structure's list, and are given only where an element's atoms differ by 0.05 e or more.", "A Bader charge is not an oxidation state: in a salt it's usually smaller, and in an alloy it also counts how the atoms share the space.", "Our own script averages the atoms' charges, and gives any maximum of the density on a bond between two like atoms of a non-metal or metalloid to those atoms.", "Electrons between the atoms, as in an electride, count as an atom's unless the density has a maximum there.", "The values leave out spin–orbit coupling."], "structure": {"cell": {"a": 6.785, "b": 13.246, "c": 4.525}, "sites": [["Mg", "4g", 0.2288, 0.3773, 0], ["In", "2b", 0, 0, 0.5], ["In", "4g", 0.2125, 0.1336, 0], ["In", "4h", 0.0415, 0.7515, 0.5], ["Bi", "2d", 0, 0.5, 0.5]], "relaxed_in": "r²SCAN", "starting_structure": "a calculated one from the Alexandria database"}, "values": {"mean_charges_e": {"Mg": 1.41, "In": -0.37, "Bi": -0.98}, "charges_of_unlike_sites_e": {"In1": -0.32, "In2": -0.33, "In3": -0.44}, "mean_basin_volumes_Å3": {"Mg": 9.0, "In": 29.4, "Bi": 38.5}}, "ground_state": {"method": "r²SCAN", "program": "our DFT code", "energy_above_hull_meV_per_atom": 86, "magnetic_order": "none"}, "run_times": {"this_property": ["Our DFT code, r²SCAN single point with Bader charges (16 atoms, 216 k-points): 17 s on 16 vCPUs (AMD EPYC)."]}}